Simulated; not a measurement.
{"formula": "LaAgZnAl2", "space_group": "I-4m2", "property": "orbital make-up of the electronic states", "method": {"name": "r²SCAN, with Löwdin's projections of the states", "program": "our DFT code", "known_error": "In our tests on 61 crystals, our DFT code and VASP agreed within 0.05 eV on a centre and 1 point on a share nine times in ten, but another choice of orbitals often changes a share by 10 to 60% of itself, and typically moves a centre by 0.1 eV, or by 0.3 for an early metal's d and 0.7 for a metal's p."}, "notes": ["Our DFT code projects the states on free atoms' orbitals, made orthogonal by Löwdin's method, and our own script averages over energy, so counts and shares are approximate.", "A shell's centre is the mean energy of the middle 80% of its filled states, over all its element's atoms, and its marks are the means around their 10% and 90% points. Its count includes its share of the bonds, so a formally empty shell has one too.", "In our tests against measurement (in arXiv:1505.05245 and arXiv:2007.11150), r²SCAN put the d states of Zn and Cd 1.6 to 3.2 eV too high.", "Energies are from the Fermi level, and states are counted down to −12 eV, or −17 for La 5d, Zn 3d and Al 3p. A shell may have gaps between its marks, so its centre is a mean and needn't be a level. Weight in a distant band can pull a mark far out, and the centre too.", "Densities of states are of both spins, and are converged to about 5%, except beside narrow peaks and in dips. Those at the Fermi level are averaged over about 0.1 eV, so beside a steep edge they take in its tail.", "The rest of the states lies in shells that aren't named, such as most elements' outer s, or in no orbital, as between the atoms. Most metals' empty p shells aren't projected on, so their neighbours' counts and shares take in part of that weight.", "The d shell of La is wide enough to take in part of the neighbours' states, so its weight in the filled states and at the Fermi level can be too high.", "The f shell of La is empty in the free atom, so its count is mixed in from other states, and its weight in the filled states and at the Fermi level depends much on the projection."], "structure": {"cell": {"a": 4.425, "c": 10.649}, "sites": [["La", "2a", 0, 0, 0], ["Ag", "2c", 0, 0.5, 0.25], ["Zn", "2d", 0, 0.5, 0.75], ["Al", "4e", 0, 0, 0.3786]], "relaxed_in": "r²SCAN", "starting_structure": "a calculated one from the Alexandria database"}, "values": {"filled_shells": {"La 5d": {"electrons_per_atom": 2.3, "centre_eV": -1.87, "lower_mark_eV": -6.0, "upper_mark_eV": -0.3}, "La 4f": {"electrons_per_atom": 0.1, "centre_eV": -1.49, "lower_mark_eV": -4.9, "upper_mark_eV": -0.2}, "Ag 4d": {"electrons_per_atom": 9.7, "centre_eV": -5.39, "lower_mark_eV": -6.1, "upper_mark_eV": -4.4}, "Zn 3d": {"electrons_per_atom": 9.9, "centre_eV": -7.39, "lower_mark_eV": -7.6, "upper_mark_eV": -7.0}, "Al 3p": {"electrons_per_atom": 2.6, "centre_eV": -2.34, "lower_mark_eV": -6.2, "upper_mark_eV": -0.5}}, "states_at_the_fermi_level_per_eV_per_atom": 0.37, "mean_states_per_eV_per_atom_in_ranges_from_the_fermi_level": {"−1.5 to 0 eV": 0.59, "−0.3 to 0 eV": 0.43, "0 to 0.3 eV": 0.36, "0 to 1.5 eV": 0.29}, "shares_at_the_fermi_level_percent": {"La 5d": 39, "Al 3p": 38, "La 4f": 4, "Ag 4d": 3, "Zn 3d": 1, "the rest": 15}, "states_at_the_fermi_level_per_eV_per_atom_of_its_element": {"La 5d": 0.74, "La 4f": 0.074, "Ag 4d": 0.057, "Zn 3d": 0.011, "Al 3p": 0.35}}, "ground_state": {"method": "r²SCAN", "program": "our DFT code", "energy_above_hull_meV_per_atom": 39, "magnetic_order": "none"}, "notes_on_the_results": {"notes": ["Within 1.5 eV of the Fermi level the density of states, per eV and atom and averaged over about 0.1 eV, is highest (0.83) at −0.65 eV. It stays above half of that from −1.38 to −0.12 eV. Within 1.5 eV of the Fermi level it is lowest (0.21) at +0.90 eV."]}, "run_times": {"this_property": ["Our DFT code, r²SCAN single point with density of states (5 atoms, 9×9×9 k-mesh, 16×16×16 k-mesh for the density of states): 40 s on 4 vCPUs (AMD EPYC)."]}}